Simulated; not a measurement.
{"series": "Crystals of Be with 2 ligands bound by 1 Cl", "what_changes": "the ligands, or the crystal's form", "about": "These values are gathered from the members' own records, and the series may have further members that aren't given here. A pair of members is compared in the methods that have both. The methods disagree on it if two put it in opposite orders, each by more than any stated margin, and it's otherwise too close to tell if one is within that margin. Signs are counted likewise. A percentage is null where the mean size is within the margin. Agreement between methods doesn't show that they're right.", "quantities": [{"quantity": "the static energy of sublimation, in kJ/mol", "methods_and_checks": ["Plane-wave PAW DFT in VASP 6.6.1, at 520 eV, without spin–orbit coupling. rev-vdW-DF2 relaxed the crystal, with its cell and in its starting symmetry unless a mode at Γ proved clearly unstable, and the free molecule. r²SCAN-D4, r²SCAN+rVV10 and, in all but the dearest crystals, PBE0-D4 are single points on those structures. The compound is taken to stay this crystal and to evaporate whole: melting, other crystal forms, the loss of a ligand and decomposition weren't calculated, so a value doesn't show that it can be sublimed. In a check against measurements, rev-vdW-DF2 met our marks for enthalpies and temperatures, but missed our mark for changes between like compounds. They're mostly halides, carbonyls, cyclopentadienyls and β-diketonates, with no amide or alkoxide. Some vibrations, single points and gases' shapes were redone after its first scores. On 69 measured crystals the enthalpy's mean error was 13% in rev-vdW-DF2, 13% in r²SCAN-D4, 19% in r²SCAN+rVV10 and 11% in PBE0-D4, with biases of +8%, +3%, +17% and +3%. Part of that is the measurements', as two of one compound differ by 13% on average, in the 39 that have several. In rev-vdW-DF2 the change between 92 like pairs was off by 14 kJ/mol (81% of its mean size), with the right sign in 40 of the 53 changes of 10 kJ/mol or more. On 29, the kelvins at which a measured pressure is reached were off by 8%, 12%, 8% and 12%, in that order of methods, and the pressures by a mean 1.0, 1.6, 1.0 and 1.7 powers of ten. For the 16 metal-organics, hypothetical packings included, log10 of the calculated pressure over the measured one averaged +1.2, +1.9, +0.1 and +2.4, and 9 M(acac)3's entropies of sublimation were 12 to 20% too high, which r²SCAN+rVV10's high enthalpies offset. Hypothetical packings were off by 24% in 25 enthalpies and 15% in 6 temperatures, in rev-vdW-DF2. The worst temperature, ZrBr4's, was off by -44%."], "members": [{"member": "BeCl2 in I4_1/acd, COD 1526854", "note": "Its crystal is joined without end, and has no separate molecules. The series' name and static energies go by its monomer. A second DFT program, our DFT code, repeated 44 early crystals' static energies on the same structures. It differed by a mean 1.5% in r²SCAN+rVV10, but was always lower in rev-vdW-DF2: by 4 to 7% for compounds with carbon, and by up to 18% for halides.", "rev-vdW-DF2": 133.5, "r²SCAN-D4": 132.7, "r²SCAN+rVV10": 139.7, "PBE0-D4": 142.0}, {"member": "BeCl2 in Ibam, COD 1526848", "note": "Its crystal is joined without end, and has no separate molecules. The series' name and static energies go by its monomer. A second DFT program, our DFT code, repeated 44 early crystals' static energies on the same structures. It differed by a mean 1.5% in r²SCAN+rVV10, but was always lower in rev-vdW-DF2: by 4 to 7% for compounds with carbon, and by up to 18% for halides.", "rev-vdW-DF2": 129.2, "r²SCAN-D4": 129.0, "r²SCAN+rVV10": 135.3, "PBE0-D4": 138.9}], "agreement": {"margin": 2.0, "all methods": {"on_each_member's_sign": {"agree": 2, "disagree": 0}, "on_each_pair's_order": {"agree": 1, "disagree": 0}}, "r²SCAN-D4 against rev-vdW-DF2": {"on_each_member's_sign": {"agree": 2, "disagree": 0}, "on_each_pair's_order": {"agree": 1, "disagree": 0}, "mean_difference": -0.5, "mean_absolute_difference_as_percent_of_the_mean_size": 0.4, "mean_absolute_difference_in_changes_between_members_as_percent_of_their_mean_size": 14.0}, "r²SCAN+rVV10 against rev-vdW-DF2": {"on_each_member's_sign": {"agree": 2, "disagree": 0}, "on_each_pair's_order": {"agree": 1, "disagree": 0}, "mean_difference": 6.15, "mean_absolute_difference_as_percent_of_the_mean_size": 4.7, "mean_absolute_difference_in_changes_between_members_as_percent_of_their_mean_size": 2.3}, "PBE0-D4 against rev-vdW-DF2": {"on_each_member's_sign": {"agree": 2, "disagree": 0}, "on_each_pair's_order": {"agree": 1, "disagree": 0}, "mean_difference": 9.1, "mean_absolute_difference_as_percent_of_the_mean_size": 6.9, "mean_absolute_difference_in_changes_between_members_as_percent_of_their_mean_size": 27.9}}}, {"quantity": "the temperature at which the crystal's vapour pressure is 133 Pa, in K", "methods_and_checks": ["Plane-wave PAW DFT in VASP 6.6.1, at 520 eV, without spin–orbit coupling. rev-vdW-DF2 relaxed the crystal, with its cell and in its starting symmetry unless a mode at Γ proved clearly unstable, and the free molecule. r²SCAN-D4, r²SCAN+rVV10 and, in all but the dearest crystals, PBE0-D4 are single points on those structures. The compound is taken to stay this crystal and to evaporate whole: melting, other crystal forms, the loss of a ligand and decomposition weren't calculated, so a value doesn't show that it can be sublimed. Every method shares rev-vdW-DF2's harmonic vibrations. The crystal has no thermal expansion or disorder, which overstates the entropy of sublimation and the pressure. The gas is ideal, with one conformer and any mirror image. Above its melting point the real pressure is the liquid's, which is lower. In a check against measurements, rev-vdW-DF2 met our marks for enthalpies and temperatures, but missed our mark for changes between like compounds. They're mostly halides, carbonyls, cyclopentadienyls and β-diketonates, with no amide or alkoxide. Some vibrations, single points and gases' shapes were redone after its first scores. On 69 measured crystals the enthalpy's mean error was 13% in rev-vdW-DF2, 13% in r²SCAN-D4, 19% in r²SCAN+rVV10 and 11% in PBE0-D4, with biases of +8%, +3%, +17% and +3%. Part of that is the measurements', as two of one compound differ by 13% on average, in the 39 that have several. In rev-vdW-DF2 the change between 92 like pairs was off by 14 kJ/mol (81% of its mean size), with the right sign in 40 of the 53 changes of 10 kJ/mol or more. On 29, the kelvins at which a measured pressure is reached were off by 8%, 12%, 8% and 12%, in that order of methods, and the pressures by a mean 1.0, 1.6, 1.0 and 1.7 powers of ten. For the 16 metal-organics, hypothetical packings included, log10 of the calculated pressure over the measured one averaged +1.2, +1.9, +0.1 and +2.4, and 9 M(acac)3's entropies of sublimation were 12 to 20% too high, which r²SCAN+rVV10's high enthalpies offset. Hypothetical packings were off by 24% in 25 enthalpies and 15% in 6 temperatures, in rev-vdW-DF2. The worst temperature, ZrBr4's, was off by -44%."], "members": [{"member": "BeCl2 in I4_1/acd, COD 1526854", "note": "Its crystal is joined without end, and has no separate molecules. The series' name and static energies go by its monomer. A second DFT program, our DFT code, repeated 44 early crystals' static energies on the same structures. It differed by a mean 1.5% in r²SCAN+rVV10, but was always lower in rev-vdW-DF2: by 4 to 7% for compounds with carbon, and by up to 18% for halides.", "rev-vdW-DF2": 567.0, "r²SCAN-D4": 555.0, "r²SCAN+rVV10": 590.0, "PBE0-D4": 597.0}, {"member": "BeCl2 in Ibam, COD 1526848", "note": "Its crystal is joined without end, and has no separate molecules. The series' name and static energies go by its monomer. A second DFT program, our DFT code, repeated 44 early crystals' static energies on the same structures. It differed by a mean 1.5% in r²SCAN+rVV10, but was always lower in rev-vdW-DF2: by 4 to 7% for compounds with carbon, and by up to 18% for halides.", "rev-vdW-DF2": 561.0, "r²SCAN-D4": 552.0, "r²SCAN+rVV10": 584.0, "PBE0-D4": 598.0}], "agreement": {"margin": 5.0, "all methods": {"on_each_member's_sign": {"agree": 2, "disagree": 0}, "on_each_pair's_order": {"agree": 0, "disagree": 0, "too_close_to_tell": 1}}, "r²SCAN-D4 against rev-vdW-DF2": {"on_each_member's_sign": {"agree": 2, "disagree": 0}, "on_each_pair's_order": {"agree": 0, "disagree": 0, "too_close_to_tell": 1}, "mean_difference": -10.5, "mean_absolute_difference_as_percent_of_the_mean_size": 1.9, "mean_absolute_difference_in_changes_between_members_as_percent_of_their_mean_size": 50.0}, "r²SCAN+rVV10 against rev-vdW-DF2": {"on_each_member's_sign": {"agree": 2, "disagree": 0}, "on_each_pair's_order": {"agree": 1, "disagree": 0}, "mean_difference": 23.0, "mean_absolute_difference_as_percent_of_the_mean_size": 4.1, "mean_absolute_difference_in_changes_between_members_as_percent_of_their_mean_size": 0.0}, "PBE0-D4 against rev-vdW-DF2": {"on_each_member's_sign": {"agree": 2, "disagree": 0}, "on_each_pair's_order": {"agree": 0, "disagree": 0, "too_close_to_tell": 1}, "mean_difference": 33.5, "mean_absolute_difference_as_percent_of_the_mean_size": 5.9, "mean_absolute_difference_in_changes_between_members_as_percent_of_their_mean_size": 116.7}}}]}